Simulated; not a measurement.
{"formula": "SmNi2B2", "space_group": "C2/c", "property": "orbital make-up of the electronic states", "method": {"name": "r²SCAN, with Löwdin's projections of the states", "program": "our DFT code", "known_error": "In our tests on 61 crystals, our DFT code and VASP agreed within 0.05 eV on a centre and 1 point on a share nine times in ten, but another choice of orbitals often changes a share by 10 to 60% of itself, and typically moves a centre by 0.1 eV, or by 0.3 for an early metal's d and 0.7 for a metal's p."}, "notes": ["Our DFT code projects the states on free atoms' orbitals, made orthogonal by Löwdin's method, and our own script averages over energy, so counts and shares are approximate.", "A shell's centre is the mean energy of the middle 80% of its filled states, over all its element's atoms, and its marks are the means around their 10% and 90% points. Its count includes its share of the bonds, so a formally empty shell has one too.", "Energies are from the Fermi level, and states are counted down to −12 eV, or −17 for Sm 5d and B 2p. A shell may have gaps between its marks, so its centre is a mean and needn't be a level. Weight in a distant band can pull a mark far out, and the centre too.", "Densities of states are of both spins, and are converged to about 5%, except beside narrow peaks and in dips. Those at the Fermi level are averaged over about 0.1 eV, so beside a steep edge they take in its tail.", "The rest of the states lies in shells that aren't named, such as most elements' outer s, or in no orbital, as between the atoms. Most metals' empty p shells aren't projected on, so their neighbours' counts and shares take in part of that weight.", "The d shell of Sm is wide enough to take in part of the neighbours' states, so its weight in the filled states and at the Fermi level can be too high.", "The remaining notes are on the crystal's structure and ground state.", "Sm is calculated as trivalent, with its 4f electrons held in the core, so their moment and levels are left out. Its PAW file is pslibrary's, regenerated with an added f projector that was set by agreement with VASP."], "structure": {"cell": {"a": 8.46, "b": 5.407, "c": 6.787, "beta": 127.05}, "sites": [["Sm", "4e", 0, 0.1209, 0.25], ["Ni", "8f", 0.1231, 0.4057, 0.6996], ["B", "8f", 0.1724, 0.3257, 0.0282]], "relaxed_in": "r²SCAN", "starting_structure": "a calculated one from the Materials Project"}, "values": {"filled_shells": {"Sm 5d": {"electrons_per_atom": 2.2, "centre_eV": -3.04, "lower_mark_eV": -7.8, "upper_mark_eV": -0.5}, "Ni 3d": {"electrons_per_atom": 8.7, "centre_eV": -2.62, "lower_mark_eV": -4.5, "upper_mark_eV": -1.4}, "B 2p": {"electrons_per_atom": 2.7, "centre_eV": -3.95, "lower_mark_eV": -7.4, "upper_mark_eV": -1.0}}, "states_at_the_fermi_level_per_eV_per_atom": 0.44, "mean_states_per_eV_per_atom_in_ranges_from_the_fermi_level": {"−1.5 to 0 eV": 0.5, "−0.3 to 0 eV": 0.42, "0 to 0.3 eV": 0.45, "0 to 1.5 eV": 0.42}, "shares_at_the_fermi_level_percent": {"Ni 3d": 39, "Sm 5d": 26, "B 2p": 26, "the rest": 9}, "states_at_the_fermi_level_per_eV_per_atom_of_its_element": {"Sm 5d": 0.58, "Ni 3d": 0.43, "B 2p": 0.29}}, "ground_state": {"method": "r²SCAN", "program": "our DFT code", "energy_above_hull_meV_per_atom": 0, "magnetic_order_without_4f_moments": "none"}, "notes_on_the_results": {"notes": ["Within 1.5 eV of the Fermi level the density of states, per eV and atom and averaged over about 0.1 eV, is highest (0.92) at −1.35 eV. Within 1.5 eV of the Fermi level it is lowest (0.26) at −0.50 eV."]}, "run_times": {"this_property": ["Our DFT code, r²SCAN single point with density of states (10 atoms, 9×9×9 k-mesh, 16×16×16 k-mesh for the density of states): 45 s on 16 vCPUs (AMD EPYC)."]}}